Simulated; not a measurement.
{"formula": "As2Te3", "space_group": "C2/m", "property": "a dopant's or impurity's charge states, levels and formation energy", "of": {"defect": "Hf on As's site", "site": ["As", "4i", 0.2951, 0, 0.8586]}, "series": ["Guests on As's site in As2Te3 (C2/m)", "Hf on As's site in different crystals"], "results": {"r²SCAN+rVV10": {"method": {"name": "r²SCAN+rVV10 supercell at one k-point, searched from several starting structures in PBEsol, corrected for its size, and set against HSE06's band edges, with the energies of the states that are stable or nearly so from a larger supercell of 100 atoms at four k-points", "program": "VASP 6.6.1 for the supercells and the alignment of the band edges, and our DFT code for the host's permittivities, gap in HSE06 and competing phases, with our own scripts for the search, the relaxations and the size correction", "known_error": "As it's run here, against 33 measured levels of 4d and 5d metals on a site (21 in Si or Ge), this method was 0.18 eV off on average, or 14% of the gap (35% at worst), and mostly too high, where guessing mid-gap is 26% off. Any that it didn't find in the gap (5) count as at its edge. That passed our mark. As it's run here, 16 levels of single donors were 0.12 eV from measured ones on average, or 39% of their mean depth. It gave no value for 4 more, which may be the harder ones. For impurities of all sorts it missed our pass mark in Ge, since it lacked over a fifth of the levels and it often mistook the change from one guest to another: 29 levels were 24% of the gap off on average, and mostly too high. The tests of the method as it's run here weren't blind: the calculation, and our rules for which values count, were refined after results on those cases had been seen, though nothing was fitted to them. With earlier builds and no larger supercell, a blind test missed our pass mark on 20 donors, whose depths were 0.15 eV from measured ones on average (75% of the mean depth). Formation energies were checked only for 8 interstitial 3d metals in Si, and were 0.43 eV (16%) from measured ones on average, and mostly too low.", "formation_energies": "They are VASP's, all lowered by 0.01 eV, which is our DFT code's difference from it on single points at a charge of +1, each with its own elements. That is because VASP's PAW files here are lighter."}, "values": {"host_band_gap_in_HSE06_eV": 0.76, "stable_charges": [1, 0], "transition_levels": [{"charges": "+1/0", "rests_on": "a hydrogen-like model with r²SCAN's band mass", "above_valence_band_eV": 0.76, "below_conduction_band_eV": 0.0, "kind": "shallow donor"}], "formation_energy_with_fermi_level_at_valence_band_top_eV": {"+1": 0.12, "0": 0.88, "-1": 1.73}, "formation_energy_with_fermi_level_in_mid_gap_eV": 0.5, "growth_for_these_energies": {"favours_the_defect": "most", "chemical_potentials_from_elements_at_0_K_eV": {"Hf": -2.98, "As": 0.0}, "in_equilibrium_with": ["elemental As", "solid HfTe₅ from the Materials Project"]}}, "bader_charges": {"method": "Bader's partition of r²SCAN+rVV10's density in our DFT code, on VASP's structures and spins, in units of e. They are usually much smaller than formal charges.", "by_the_cell's_charge": {"+1": {"guest": 1.8, "atom_that_it_replaces": 0.23, "nearest_neighbours": [{"element": "Te", "count": 6, "mean_charge": -0.38, "in_the_perfect_crystal": -0.12}]}}}, "second_code": {"method": "Our DFT code repeated the stable states in r²SCAN+rVV10 as single points on VASP's structures and spins, with its own PAW files and its own energies of the elements. It then searched each for a lower electronic state, with the spin free and the atoms held. The structures, the band edges, any change in a larger supercell and any hydrogen-like estimate are taken from the first calculation, so those aren't checked.", "formation_energy_from_the_elements_in_mid_gap": {"VASP_eV": -2.48, "dft_eV": -2.49, "difference_as_percent": -0.3}, "search_by_charge": {"+1": "It found no state more than 0.05 eV lower."}}}, "HSE06": {"method": {"name": "HSE06 supercell at one k-point, with the atoms relaxed from where r²SCAN+rVV10 left them after a search in PBEsol, and corrected for its size, with r²SCAN+rVV10's changes of energy in a larger supercell of 100 atoms at four k-points", "program": "Our DFT code, after the semilocal runs in VASP 6.6.1, with our own scripts for the search, the relaxations and the size correction", "known_error": "As it's run here, against 33 measured levels of 4d and 5d metals on a site (21 in Si or Ge), this method was 0.12 eV off on average, or 10% of the gap (32% at worst), and mostly too high, where guessing mid-gap is 26% off. Any that it didn't find in the gap (6) count as at its edge. That passed our mark. As it's run here, 19 levels of single donors were 0.10 eV from measured ones on average, or 32% of their mean depth. It gave no value for 1 more, which may be the harder ones. For impurities of all sorts it missed our pass mark in Ge, since it lacked over a fifth of the levels and it often mistook the change from one guest to another: 30 levels were 24% of the gap off on average, and mostly too high. The tests of the method as it's run here weren't blind: the calculation, and our rules for which values count, were refined after results on those cases had been seen, though nothing was fitted to them. With an earlier build of VASP, no larger supercell and the atoms held, a blind test missed our pass mark on 20 donors, whose depths were 0.13 eV from measured ones on average (59% of the mean depth)."}, "values": {"host_band_gap_eV": 0.73, "stable_charges": [1, 0], "transition_levels": [{"charges": "+1/0", "rests_on": "a hydrogen-like model with r²SCAN's band mass", "above_valence_band_eV": 0.73, "below_conduction_band_eV": 0.0, "kind": "shallow donor"}]}}, "DD-RSH-CAM": {"method": {"name": "DD-RSH-CAM supercell at one k-point, with the atoms relaxed from where r²SCAN+rVV10 left them after a search in PBEsol, and corrected for its size, with r²SCAN+rVV10's changes of energy in a larger supercell of 100 atoms at four k-points", "program": "Our DFT code, after the semilocal runs in VASP 6.6.1, with our own scripts for the search, the relaxations and the size correction", "known_error": "As it's run here, against 31 measured levels of 4d and 5d metals on a site (21 in Si or Ge), this method was 0.17 eV off on average, or 13% of the gap (32% at worst), and mostly too high, where guessing mid-gap is 25% off. Any that it didn't find in the gap (6) count as at its edge. That passed our mark. It gave no value for 2 more. As it's run here, 20 levels of single donors were 0.15 eV from measured ones on average, or 50% of their mean depth, and mostly too deep. For impurities of all sorts it missed our pass mark in Ge, since it lacked over a fifth of the levels and it often mistook the change from one guest to another: 30 levels were 23% of the gap off on average, and mostly too high. The tests of the method as it's run here weren't blind: the calculation, and our rules for which values count, were refined after results on those cases had been seen, though nothing was fitted to them. With an earlier build of VASP, no larger supercell and the atoms held, a blind test missed our pass mark on 17 donors, whose depths were 0.19 eV from measured ones on average (79% of the mean depth)."}, "values": {"host_band_gap_eV": 0.6, "stable_charges": [1, 0], "transition_levels": [{"charges": "+1/0", "rests_on": "a hydrogen-like model with r²SCAN's band mass", "above_valence_band_eV": 0.6, "below_conduction_band_eV": 0.0, "kind": "shallow donor"}]}}}, "formation_energy_from_the_elements_in_mid_gap": {"about": "The guest comes from its element at 0 K, and any atom that it replaces returns to its own, so no compound limits their chemical potentials. The Fermi level is in the middle of HSE06's gap, and each method has its own lowest charge there. The elements have r²SCAN's structures and magnetic orders in each method, but for weak moments and moves worth under 0.05 eV, and any change that r²SCAN found in a larger supercell is added in each. Unless it's noted otherwise, the r²SCAN and rev-vdW-DF2 values are VASP's, shifted by our DFT code's difference from it on single points in r²SCAN. The HSE06 value comes from the same code and supercells as its levels, with no dispersion forces. The rev-vdW-DF2 value comes from single points in VASP on r²SCAN's structures and spins, at each charge within 0.5 eV of the lowest in r²SCAN. HSE06's and rev-vdW-DF2's formation energies haven't been checked against measurements. HSE06's value rests on elemental Hf, and a hybrid is poorly suited to a metal with partly filled d bands.", "r²SCAN+rVV10": {"program": "VASP, shifted towards our DFT code", "charge": 1, "energy_eV": -2.49}, "HSE06": {"program": "our DFT code", "charge": 1, "energy_eV": -2.71, "by_charge_with_fermi_level_at_valence_band_top_eV": {"+1": -3.08}}, "rev-vdW-DF2": {"program": "VASP, shifted towards our DFT code", "charge": 1, "energy_eV": -1.99}, "agreement": {"on_the_sign": "they agree", "spread_eV": 0.72, "spread_as_percent_of_the_mean_size": 30}}, "explaining_quantities": {"about": "These are for the first supercell, and the charges that came out stable, except those whose energy is only an estimate. Each functional relaxes from the last one's structure, and stops once it's predicted to gain under 8 meV more (16 in r²SCAN, after its first step), so distances may be a few hundredths of an Å off its own minimum, or still the last one's. One k-point can split bonds that should be equal, by as much as 6% for a soft centre in a narrow gap, and so a splitting of that size doesn't show a real distortion. A guest's move off its site may be false too. Orbitals are Kohn–Sham ones at the supercell's one k-point, which misses the band edges, and count from that functional's own valence-band top with no correction for the cell's charge, so they aren't transition levels. The nearest atoms needn't all be bonded.", "host_band_edges_on_r²SCAN+rVV10's_structure_with_the_mean_potentials_aligned": {"r²SCAN+rVV10": {"valence_band_top_eV": 0.0, "conduction_band_bottom_eV": 0.52}, "HSE06": {"valence_band_top_eV": -0.15, "conduction_band_bottom_eV": 0.61}}, "host_static_permittivity_in_r²SCAN_principal_values": [21.2, 119.8, 139.8], "r²SCAN+rVV10": {"moments_and_shares": "within VASP's atomic spheres", "nearest_atoms_of_the_replaced_atom_Å": {"Te": [2.73, 2.92, 2.92, 3.0]}, "by_charge": {"+1": {"nearest_atoms_Å": {"Te": [2.89, 2.89, 2.9, 2.97]}, "guest_off_its_site_Å": 0.16, "largest_move_of_a_host_atom_Å": 0.66, "the_cell's_moment_μB": 0, "highest_filled_orbital": {"eV": -0.16, "percent_on_the_guest": 2}, "lowest_empty_orbital": {"eV": 0.74, "percent_on_the_guest": 4}}}}, "HSE06": {"moments_and_shares": "Hirshfeld's and Voronoi's, in our DFT code", "nearest_atoms_of_the_replaced_atom_Å": {"Te": [2.7, 2.82, 2.82, 2.91, 2.92, 2.99]}, "by_charge": {"+1": {"nearest_atoms_Å": {"Te": [2.88, 2.9, 2.91, 2.96]}, "guest_off_its_site_Å": 0.23, "largest_move_of_a_host_atom_Å": 0.7, "the_cell's_moment_μB": 0, "highest_filled_orbital": {"eV": -0.19, "percent_on_the_guest": 1}, "lowest_empty_orbital": {"eV": 1.05, "percent_on_the_guest": 3}}}}, "DD-RSH-CAM": {"moments_and_shares": "Hirshfeld's and Voronoi's, in our DFT code", "nearest_atoms_of_the_replaced_atom_Å": {"Te": [2.72, 2.82, 2.82, 2.93, 2.93, 2.99]}, "by_charge": {"+1": {"nearest_atoms_Å": {"Te": [2.89, 2.91, 2.92, 2.97]}, "guest_off_its_site_Å": 0.21, "largest_move_of_a_host_atom_Å": 0.66, "the_cell's_moment_μB": 0, "highest_filled_orbital": {"eV": -0.18, "percent_on_the_guest": 1}, "lowest_empty_orbital": {"eV": 0.88, "percent_on_the_guest": 3}}}}}, "structure": {"host": {"relaxed_in": "r²SCAN+rVV10", "relaxed_by": "our DFT code", "cell": {"a": 14.613, "b": 4.022, "c": 9.989, "beta": 94.73}, "sites": [["As", "4i", 0.1175, 0, 0.4386], ["As", "4i", 0.2951, 0, 0.8586], ["Te", "4i", 0.1283, 0, 0.9679], ["Te", "4i", 0.2785, 0, 0.3361], ["Te", "4i", 0.4653, 0, 0.7121]], "starting_structure": "a measured one from the Crystallography Open Database"}, "defect_in_r²SCAN+rVV10": {"supercell_vectors_Å": [[-0.856, 0.0, 9.952], [7.307, -10.054, 0.024], [7.307, 10.054, 0.024]], "the_16_nearest_atoms_from_the_guest_by_charge_Å": {"+1": [["Te", -2.54, 0.12, 1.29], ["Te", 2.5, 0.05, -1.38], ["Te", -1.0, -2.01, -1.82], ["Te", 0.97, -2.0, 1.85], ["Te", 0.97, 2.06, 1.8], ["Te", -1.05, 2.08, -1.84], ["As", 1.53, -2.03, -2.66], ["As", -1.57, -2.02, 2.92], ["As", -1.5, 2.04, 2.99], ["As", 1.24, 2.37, -3.1], ["As", -0.06, -4.16, 0.16], ["As", -0.09, 4.28, 0.11], ["As", -2.38, 0.04, -4.13], ["Te", -2.59, -4.01, 1.15], ["Te", 2.64, -3.99, -1.16], ["Te", -0.76, 0.01, 4.91]]}}}, "notes": {"on all the methods": ["Charges from +1 to −1 were calculated, in a supercell of 50 atoms whose images lie 10.0 Å apart. There, at one mean-value k-point, away from Γ, VASP relaxed 66 defect structures with PBEsol, and then, with r²SCAN+rVV10, the best at each charge that the defect held. A relaxation stops, often at its first step in the second functional, once it is predicted to gain under 4 meV more in the first or 8 meV in the second (16 after its first step), and that gain is counted. One that runs out of steps may have up to 50 meV left. The size correction (after Kumagai and Oba) uses a static permittivity of 21 to 140 by axis. Of the structures in PBEsol, 24 began from random distortions on the reported site, at charges of +1 and −1, and eleven of these came to no usable end. Where PBEsol left other forms near the best there, the lowest few were relaxed in r²SCAN+rVV10 too. Last, two in PBEsol began from the best structure of a nearby charge. That stage, with its finds carried to nearby charges, lowered the first supercell's own state by 0.09 eV at +1. Since the first supercell's size can decide between close structures, five more of them, at charges of +1 and −1, were relaxed in r²SCAN+rVV10 in a larger one too. No clearly lower state came of that. Each of two sites of As had its own search through the charges. The numbers here are for the site As2, on which the defect costs least in r²SCAN+rVV10, to within 0.05 eV, at a charge of −1.", "The levels on the other site are only for information, and are from r²SCAN+rVV10's energies in the first supercell, counted from HSE06's valence-band top. On As1 it costs 0.74 eV more in mid-gap, and has (+1/0) at 0.72 eV.", "At a charge of −1 the larger supercell changed the energy by far more than is usual, so the two cells may have relaxed to different structures, and the energies and levels there are less sure.", "Only the nearest neighbours are listed, so longer bonds may be left out.", "An element's sites are numbered in the order in which the structure lists them.", "Every value leaves out spin–orbit coupling, which in r²SCAN+rVV10 narrows the host's gap by 0.14 eV (26%). It is strong in the 5d shell of Hf, so any level or spin that involves that shell is less sure.", "The host was relaxed with its symmetry kept. On a coarser k-mesh that both codes took, VASP's gap with the supercell's PAW files differs from our DFT code's in HSE06 by −0.042 eV (−5.5%), and in DD-RSH-CAM by −0.019 eV (−3.1%). The conduction-band bottom is set by our DFT code's gap, so depths below it from VASP's cells would change by as much against VASP's own.", "DD-RSH-CAM's share of exact exchange comes from the electronic permittivity in r²SCAN, and wasn't made self-consistent. Fitted to the screening in the random-phase approximation on r²SCAN's bands, its inverse range is 1.20 Å⁻¹.", "The search can still miss a lower structure. In 91 settled defects of a random sample, twelve further random starting structures at each charge that they held lowered the least energy at some Fermi level by over 0.1 eV in 11, in r²SCAN's first supercell. The median of those falls was 0.4 eV (17% of the gap), and the largest 1.9 eV. Counting unstable charges too, 27 of 424 states fell by over 0.1 eV. This record's values include no such further random structures.", "At a charge of +1, the stage with random starts replaced the search's earlier state, for a gain of under 0.5 eV. That earlier state may not have gone on to any larger supercell or hybrid, where it could be the lower. ", "To scale any error here, 0.1 eV is 13% of this crystal's gap in HSE06. The tests and other runs of ours that the methods' notes cite mostly used earlier builds of the programs."], "on r²SCAN+rVV10": ["Aligned by the mean electrostatic potential, HSE06's valence-band top lies 0.15 eV below r²SCAN+rVV10's, and its conduction-band bottom 0.09 eV above r²SCAN+rVV10's, whose gap is 0.52 eV with the supercell's settings. Unless it is said below, a deep level stays put while those edges move, so its depth changes by that edge's shift.", "With r²SCAN+rVV10, VASP also relaxed the states that are stable or nearly so in a larger supercell, of 100 atoms whose images lie 14.6 Å apart, and corrected them likewise. That changed their energies by +0.38 eV at +1 and +0.54 eV at −1. In that cell they and the perfect crystal were last relaxed with four k-points in place of one, which by itself changed their energies by up to 0.05 eV. The results include those changes, while the structures are the first cell's. Any other charge takes the change of the nearest one that was repeated. Counting from the valence-band top, the first cell alone gave (+1/−1) at 0.73 eV. A still larger cell might move the formation energy by up to as much again, either way.", "The level (+1/0) is shallow: no deeper state of its electron was found by a search that began in PBEsol, and a hydrogen-like model with a calculated band mass of 0.18 free-electron masses binds it by under 0.01 eV. No negative state was found to be stable in the gap (though the crossing (+1/−1) lies only 0.04 eV inside the conduction band).", "At a charge of −1 at least one starting structure didn't settle, or moved atoms too far out for this cell, and is left out. Where Hf has a partly filled d or f shell, its levels are less sure, since r²SCAN misplaces such a shell.", "These further numbers aren't settled. A state at a charge of 0 isn't counted, since some of the charge is in a band. If it is counted, then by r²SCAN+rVV10's own states, at +1, 0 and −1, (+1/0) lies 0.21 eV inside the conduction band. A carrier in a wide orbital is counted from its band edge there, and moves with it from r²SCAN to HSE06. The energy of so spread an electron depends on the cell. At its one k-point, the perfect crystal's lowest empty level lies 0.09 eV above the conduction-band bottom.", "The chemical potentials rest on energies at 0 K in r²SCAN+rVV10, by our DFT code, of the elements, the host and any competing phases, each relaxed within its symmetry and searched for lower magnetic states in small cells. Those phases were picked from lists of known and predicted crystals by earlier calculations and learned potentials' estimates, so one may have been missed. Unmeasured cells that seem to be only the host with a little of the guest weren't counted."], "on HSE06": ["Our DFT code then relaxed the perfect cell and three of the defect's structures in HSE06, on the same lattice but without dispersion forces. The perfect cell's atoms moved by up to 0.03 Å, which gained 0.08 eV, and the defect's structures were given the same moves beforehand. The valence-band top and the gap of 0.73 eV are HSE06's by our DFT code for the crystal's own cell, whose atoms were relaxed likewise, but on a k-mesh and with its symmetry kept. That narrowed the gap by 0.03 eV.", "At each structure's end our DFT code searched for a lower electronic state, with the net spin free. The atoms were held in that search, so it can miss a state that is lower only once they have moved. For the states that count it found none more than 0.03 eV lower.", "With r²SCAN+rVV10, VASP also relaxed the states that are stable or nearly so in a larger supercell, of 100 atoms whose images lie 14.6 Å apart, and corrected them likewise. That changed their energies by +0.38 eV at +1 and +0.54 eV at −1. In that cell they and the perfect crystal were last relaxed with four k-points in place of one, which by itself changed their energies by up to 0.05 eV. HSE06 wasn't run in that cell, and its energies at those charges are given the same changes. Any other charge takes the change of the nearest one that was repeated.", "As the Fermi level rises through the gap, the defect's charge goes from +1 to 0. (+1/0) is shallow: no deeper state of its electron was found, and a hydrogen-like model with a calculated band mass of 0.18 free-electron masses binds it by under 0.01 eV. No negative state was found to be stable in the gap (though the crossing (+1/−1) lies only 0.07 eV inside the conduction band).", "Counting from the valence-band top, the study from r²SCAN+rVV10's energies, in HSE06's gap of 0.76 eV on r²SCAN's structure, has (+1/0) shallow, under 0.01 eV from the conduction-band bottom by a hydrogen-like model.", "In HSE06 some of the charge is in a band at a charge of 0, so that state is left out.", "The defect's own relaxation in HSE06 gained 0.05 eV at +1 and 0.06 eV at −1.", "At a charge of −1 at least one starting structure didn't settle, or moved atoms too far out for this cell, and is left out. Where Hf has a partly filled d or f shell, its levels are less sure, since its starting structures and spins come from semilocal functionals, and a hybrid too can misplace such a shell.", "These further numbers aren't settled. A state at a charge of 0 isn't counted, since some of the charge is in a band. If it is counted, then by HSE06's own states, at +1, 0 and −1, (+1/0) lies 0.24 eV inside the conduction band. The energy of so spread an electron depends on the cell. At its one k-point, the perfect crystal's lowest empty level lies 0.16 eV above the conduction-band bottom, and the electron gains up to 0.09 eV by exchange with itself.", "A shallow level's depth isn't the hybrid's own, since the model takes the mass and permittivity that the study in r²SCAN used."], "on DD-RSH-CAM": ["Our DFT code then relaxed the perfect cell and three of the defect's structures in DD-RSH-CAM, on the same lattice but without dispersion forces. The perfect cell's atoms moved by up to 0.02 Å, which gained 0.01 eV, and the defect's structures were given the same moves beforehand. The valence-band top and the gap of 0.60 eV are DD-RSH-CAM's by our DFT code for the crystal's own cell, whose atoms were relaxed likewise, but on a k-mesh and with its symmetry kept. That hardly changed the gap. DD-RSH-CAM's share of exact exchange falls from 100% at short range to 3% at long range, which is the inverse of the crystal's electronic permittivity, and is half way between at 0.4 Å.", "At each structure's end our DFT code searched for a lower electronic state, with the net spin free. The atoms were held in that search, so it can miss a state that is lower only once they have moved. For the states that count it found none more than 0.03 eV lower.", "With r²SCAN+rVV10, VASP also relaxed the states that are stable or nearly so in a larger supercell, of 100 atoms whose images lie 14.6 Å apart, and corrected them likewise. That changed their energies by +0.38 eV at +1 and +0.54 eV at −1. In that cell they and the perfect crystal were last relaxed with four k-points in place of one, which by itself changed their energies by up to 0.05 eV. DD-RSH-CAM wasn't run in that cell, and its energies at those charges are given the same changes. Any other charge takes the change of the nearest one that was repeated.", "As the Fermi level rises through the gap, the defect's charge goes from +1 to 0. (+1/0) is shallow: no deeper state of its electron was found, and a hydrogen-like model with a calculated band mass of 0.18 free-electron masses binds it by under 0.01 eV. No negative state was found to be stable in the gap (though the crossing (+1/−1) lies only 0.09 eV inside the conduction band).", "Counting from the valence-band top, the study from r²SCAN+rVV10's energies, in HSE06's gap of 0.8 eV, has (+1/0) shallow, under 0.01 eV from the conduction-band bottom by a hydrogen-like model.", "In DD-RSH-CAM some of the charge is in a band at a charge of 0, so that state is left out.", "The defect's own relaxation in DD-RSH-CAM gained 0.02 eV at +1 and 0.03 eV at −1.", "At a charge of −1 at least one starting structure didn't settle, or moved atoms too far out for this cell, and is left out. Where Hf has a partly filled d or f shell, its levels are less sure, since its starting structures and spins come from semilocal functionals, and a hybrid too can misplace such a shell.", "These further numbers aren't settled. A state at a charge of 0 isn't counted, since some of the charge is in a band. If it is counted, then by DD-RSH-CAM's own states, at +1, 0 and −1, (+1/0) lies 0.21 eV inside the conduction band. The energy of so spread an electron depends on the cell. At its one k-point, the perfect crystal's lowest empty level lies 0.14 eV above the conduction-band bottom, and the electron gains up to 0.06 eV by exchange with itself.", "A shallow level's depth isn't the hybrid's own, since the model takes the mass and permittivity that the study in r²SCAN used."]}, "run_times": ["HSE06 single point, with a search for lower states, in our DFT code (50 atoms): 183 s on 8 vCPUs (AMD EPYC).", "HSE06 relaxation, with a search for lower states, in our DFT code, 4 runs (50 atoms): 180 to 564 s each on 8 vCPUs (AMD EPYC, Intel Xeon).", "HSE06 band edges of the host in our DFT code (10 atoms): 23 s on 16 vCPUs (AMD EPYC).", "HSE06 relaxation of the host's own cell in our DFT code (10 atoms): 131 s on 8 vCPUs (Intel Xeon).", "HSE06 band edges of the host in our DFT code (10 atoms): 117 s on 8 vCPUs (Intel Xeon).", "DD-RSH-CAM single point, with a search for lower states, in our DFT code (50 atoms): 211 s on 8 vCPUs (AMD EPYC).", "DD-RSH-CAM relaxation, with a search for lower states, in our DFT code, 4 runs (50 atoms): 169 to 1,114 s each on 8 vCPUs (AMD EPYC, Intel Xeon).", "DD-RSH-CAM band edges of the host in our DFT code (10 atoms): 25 s on 16 vCPUs (AMD EPYC).", "DD-RSH-CAM relaxation of the host's own cell in our DFT code (10 atoms): 118 s on 8 vCPUs (Intel Xeon).", "DD-RSH-CAM band edges of the host in our DFT code (10 atoms): 53 s on 8 vCPUs (AMD EPYC).", "HSE06 single point of a reference in our DFT code, 2 runs (2 atoms): 21 to 28 s each on 8 vCPUs (AMD EPYC).", "r²SCAN+rVV10 single point, with a search for lower states, in our DFT code, 2 runs (50 atoms): 56 to 62 s each on 8 vCPUs (AMD EPYC).", "r²SCAN+rVV10 single point of a reference in our DFT code, 2 runs (2 atoms): 6 to 8 s each on 8 vCPUs (AMD EPYC, Intel Xeon)."]}